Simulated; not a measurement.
{"formula": "Cs2Rb3InBr6", "space_group": "C2/m", "property": "band gap", "method": {"name": "HSE06, without phonons or spin–orbit coupling, but for the values that name the coupling", "program": "dft"}, "notes": ["HSE06's band edges were sought on its k-mesh, at points where the ground state's bands lie at or near their edges, and where its own levels pointed to a narrower gap. So a place that symmetry doesn't fix is usually taken from those bands, and is only rough.", "Coordinates of k are in the reciprocal axes of the conventional cell."], "structure": {"cell": {"a": 21.387, "b": 4.889, "c": 9.83, "beta": 103.87}, "sites": [["Cs", "4i", 0.3355, 0, 0.1704], ["Rb", "2a", 0, 0, 0], ["Rb", "4i", 0.332, 0, 0.6643], ["In", "2c", 0, 0, 0.5], ["Br", "4i", 0.1633, 0, 0.093], ["Br", "4i", 0.1628, 0, 0.5693], ["Br", "4i", 0.4949, 0, 0.7395]], "relaxed_in": "r²SCAN+rVV10", "starting_structure": "a calculated one from the Alexandria database"}, "values": {"band_gap_eV": 4.08, "gap_type": "indirect", "valence_top_at": "near k = (0.95, 0.28, −0.05)", "conduction_bottom_at": "zone-boundary point k = (0, 0, 0.5)", "least_direct_gap_eV": 4.17, "least_direct_gap_at": "zone-boundary point k = (1, 0, −0.5)", "band_gap_with_spin_orbit_eV": 4.04}, "ground_state": {"method": "r²SCAN+rVV10", "program": "dft", "energy_above_hull_meV_per_atom": 45, "band_gap_eV": 3.54, "magnetic_order": "none"}, "notes_on_the_results": {"notes": ["The gap with spin–orbit coupling is HSE06's, less the 0.04 eV that the coupling takes from the gap in r²SCAN on this structure."], "on_the_method": {"known_error": "In our tests on ten ionic halides to which it gave 4 to 6 eV, HSE06 was 1.1 to 2.6 eV narrower than the measured band gap."}}, "run_times": {"this_property": ["HSE06 single point with band energies (12 atoms, 15 k-points, bands at 8 k-points): 43 s on 16 vCPUs (Intel Xeon).", "r²SCAN single point (12 atoms, 24 k-points): 15 s on 4 vCPUs (Intel Xeon).", "r²SCAN single point (12 atoms, 96 k-points): 9 s on 16 vCPUs (Intel Xeon).", "r²SCAN single point with band energies, 3 runs (12 atoms, 24 k-points): from 10 s (bands at 62 k-points) to 13 s (bands at 60 k-points) on 16 vCPUs (Intel Xeon), summing to 34 s.", "r²SCAN+SOC single point with band energies (12 atoms, 24 k-points, with a search for the band edges over many further k-points): 20 s on 16 vCPUs (Intel Xeon).", "Together these used 29 vCPU-minutes.", "Of these, the runs added for a study of the band edges with spin–orbit coupling (methods run: r²SCAN, r²SCAN+SOC) used 18 vCPU-minutes.", "A calculation may also rest on runs that weren't added for it."]}}